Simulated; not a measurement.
{"formula": "Ge2SeS", "space_group": "Pmc2_1", "property": "point defect", "of": {"defect": "F on S's site"}, "method": {"name": "r²SCAN+rVV10 supercell at one k-point, searched from several starting structures in PBEsol, corrected for its size, and set against HSE06's band edges", "program": "VASP 6.6.1, with our DFT code for the band edges and the permittivity, and pydefect 0.10.1 for the correction", "known_error": "Twenty donors' levels were 0.15 eV from measured ones on average, but the seven deeper than 0.1 eV were 0.4 off and the worst 1.4; formation energies were 0.5 eV off for Schottky and Frenkel pairs, nearly all in halides, and a like calculation of neutral oxygen vacancies was 0.8 eV off."}, "notes": ["Charges from +1 to −1 were calculated, in a supercell of 48 atoms whose images lie 9.7 Å apart. There, at one mean-value k-point, away from Γ, VASP relaxed ten defect structures with PBEsol, and then, with r²SCAN+rVV10, the best at each charge that the defect held. A relaxation stops, often at its first step in the second functional, once it is predicted to gain under 4 meV more in the first or 8 meV in the second, and that gain is counted. One that runs out of steps may have up to 50 meV left. The size correction (after Kumagai and Oba) uses a static permittivity of 17 to 22 by axis.", "F₂ is taken as no richer than at 1000 K and 1 bar, and all else is at 0 K.", "Only the nearest neighbours are listed, so longer bonds may be left out.", "The remaining notes are on the crystal's structure and ground state.", "The gap in r²SCAN+rVV10 is typically 20 to 30% too narrow, by our tests."], "caution": "Some of these results are doubtful; see the notes after them.", "values": {"host_band_gap_eV": 1.55, "stable_charges": [1, -1], "transition_levels": [{"charges": "+1/-1", "above_valence_band_eV": 0.84, "below_conduction_band_eV": 0.71}], "formation_energy_with_fermi_level_at_valence_band_top_eV": {"+1": 0.57, "0": 1.63, "-1": 2.25}, "formation_energy_with_fermi_level_in_mid_gap_eV": 1.35, "growth_for_these_energies": {"favours_the_defect": "most", "chemical_potentials_from_elements_at_0_K_eV": {"F": -3.33, "S": -0.6}, "in_equilibrium_with": ["the phases into which the crystal would decompose, in its place", "elemental Ge", "solid GeSe from Alexandria", "solid Ge₃F₈ from the Materials Project"]}, "capture_of_a_carrier": {"charge_before": 0, "captures": "electron", "zero_phonon_line_eV": 0.93, "relaxation_energy_eV": 0.19, "mean_phonon_energy_meV": 21, "huang_rhys_factor": 9.1, "classical_barrier_to_nonradiative_capture_eV": 0.74, "emission_peak_if_radiative_eV": 0.75, "emission_width_at_300_K_eV": 0.24}}, "structure": {"cell": {"a": 3.703, "b": 4.499, "c": 10.748}, "sites": [["Ge", "2a", 0, 0.1086, 0], ["Ge", "2b", 0.5, 0.3558, 0.2485], ["Se", "2a", 0, 0.2617, 0.7685], ["S", "2b", 0.5, 0.2392, 0.4682]], "relaxed_in": "r²SCAN+rVV10", "starting_structure": "a calculated one from the Materials Project"}, "ground_state": {"method": "r²SCAN+rVV10", "program": "our DFT code", "energy_above_hull_meV_per_atom": 31, "magnetic_order": "none"}, "notes_on_the_results": {"notes": ["Aligned by the mean electrostatic potential, HSE06's valence-band top lies 0.11 eV below r²SCAN+rVV10's, and its conduction-band bottom 0.21 eV above r²SCAN+rVV10's, whose gap is 1.24 eV with the supercell's settings. Unless it is said below, a deep level stays put while those edges move, so its depth changes by that edge's shift.", "The level (+1/−1) takes more than one electron at once (negative U), and there the charge 0 lies 0.22 eV higher.", "At a charge of +1, it has 2 Ge at 2.00 to 2.09 Å, where S had 3 Ge at 2.42 to 2.45 Å (of which 1 Ge is now 3.49 Å away), and lies 0.7 Å off the site. At a charge of −1, it has 1 Ge at 1.84 Å, where S had 3 Ge at 2.42 to 2.45 Å (of which 2 Ge are now 2.68 to 3.07 Å away), and lies 1.1 Å off the site, and one Ge atom has moved 0.8 Å towards the defect's site.", "These energies put the crystal 31 meV per atom above its competing phases of other formulas, so it is taken as level with them, which narrows the chemical potentials' range or fixes them.", "At a charge of 0 the defect can capture an electron from the conduction-band bottom, which frees 0.93 eV. The atoms then move, by 4.1 amu^½ Å in mass-weighted distance, and give 0.19 eV to phonons, so the emission peaks at 0.75 eV. Of that relaxation, 0.06 eV is the correction for the cell's size, mostly for the ions' polarisation beyond it. The motion and its forces are only those within the cell. By the forces that set off that motion, the phonons' mean energy is 21 meV, and so the Huang–Rhys factor is 9.1. That makes the band 0.15 eV wide at half its height in the cold, and 0.24 eV at 300 K. The two states' parabolas cross 0.74 eV up, which is the classical barrier to capture without light. Any error in HSE06's gap passes into these energies. This capture is at the level (0/−1), 0.62 eV above the valence-band top and 0.93 eV below the conduction-band bottom. That isn't among the levels above, since the state at a charge of 0 misses being stable by 0.22 eV where it comes nearest. In that state, with one unpaired electron and 55% of the atoms' spin on two Ge, it has 1 Ge at 1.85 Å, where S had 3 Ge at 2.42 to 2.45 Å (of which 2 Ge are now 2.75 to 3.04 Å away), and lies 1.1 Å off the site, and one Ge atom has moved 0.8 Å towards the defect's site. Stiff modes rule the phonons' mean energy, so the Huang–Rhys factor is a lower bound. In our tests in GaN, this method's emission peaks were 0.15 to 0.9 eV too low."]}, "run_times": {"this_property": ["Our DFT code, r²SCAN single point, 2 runs (8 atoms): 10 s (60 k-points) and 10 s (210 k-points) on 4 vCPUs (Intel Xeon 6975P-C).", "Our DFT code, r²SCAN single point with band energies, 5 runs (8 atoms): from 6 s (60 k-points, bands at 10 k-points) to 17 s (60 k-points, bands at 84 k-points) on 4 vCPUs, summing to 50 s.", "Our DFT code, HSE06 single point with band energies (8 atoms, 96 k-points, bands at 4 k-points): 69 s on 16 vCPUs (AMD EPYC).", "Our DFT code, r²SCAN DFPT Γ-point phonons, permittivity and Born charges with their ground state (8 atoms, 120 k-points, 360-point k-mesh for the density and further k-points of its own for the field's response): 1.8 min on 16 vCPUs (AMD EPYC).", "pydefect, finite-size charge corrections, 11 runs: 2 to 4 s each on 4 vCPUs (AMD EPYC), summing to 28 s.", "Its runs, timed or not, include those on the perfect crystal, and any on an element, but not those behind its hull of competing phases."]}}